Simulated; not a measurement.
{"formula": "BaScPd2", "space_group": "P4/mmm", "property": "optical response and colour of a metal", "method": {"name": "r²SCAN", "program": "dft", "known_error": "In our tests on 21 metals, its reflectance near 633 nm missed the measured one by 4 percentage points in the median, but by 19 to 28 in copper, TiN and AuAl₂, and in an earlier test by 38 in VN."}, "notes": ["The spectrum is that of independent particles, without local fields or spin–orbit coupling. The free electrons' damping isn't calculated, but taken as 0.1 eV. The transitions between bands are smeared by 0.1 eV, and their lifetimes, which would smooth peaks and dips, are left out.", "A reflectance is a flat surface's at normal incidence, and the colour is that of its mirror reflection in daylight. They and ε are means over polarisations. The film is free-standing and has that mean ε, and the sunlight is AM1.5G. The sphere is far smaller than the wavelength, and a value for a range is a mean over photon energy.", "The lowest plasmon is taken as the first energy at which ε₁ rises through zero with an ε₂ under 2, or under 5 if that zero is sharp. The strongest peak of energy loss can lie far higher. Over 8 eV ε₁ often grazes zero, so the plasmon can be many eV wide, and another zero could have counted. Its energy hasn't been tested against measurement."], "values": {"unscreened_plasma_energy_of_free_electrons_eV": 4.36, "least_unscreened_plasma_energy_over_polarisations_eV": 3.48, "polarisation_of_plasmon_and_onset": "across c", "lowest_plasmon_eV": 9.34, "interband_onset_eV": null, "reflectance_percent": {"450 nm": 42, "550 nm": 52, "633 nm": 59, "650 nm": 59}, "permittivity_at_633_nm": {"ε1": -6.7, "ε2": 15}, "interband_ε2": {"0.5 eV": 30, "0.75 eV": 24, "1 eV": 24, "1.25 eV": 23, "1.5 eV": 23, "2 eV": 13, "3 eV": 7.2, "5 eV": 7.5}, "plasmonic_quality_−ε1/ε2_at_633_nm": 0.46, "colour_CIELAB": {"L*": 77, "a*": 1, "b*": 10, "C*": 10}, "sunlight_absorbed_by_an_opaque_piece_percent": 44, "daylight_through_a_10_nm_film_percent": 36, "width_of_hyperbolic_range_eV": 0.0, "absorption_of_a_small_sphere_in_water_um2_per_um3": {"400 to 700 nm": 25, "700 to 1350 nm": 6.4}, "mean_interband_ε2_from_800_to_2500_nm": 24}, "structure": {"cell": {"a": 3.468, "c": 7.522}, "sites": [["Ba", "1a", 0, 0, 0], ["Sc", "1b", 0, 0, 0.5], ["Pd", "2h", 0.5, 0.5, 0.3112]], "relaxed_in": "r²SCAN", "starting_structure": "a calculated one from the Alexandria database"}, "ground_state": {"method": "r²SCAN", "program": "dft", "energy_above_hull_meV_per_atom": 80, "magnetic_order": "none"}, "notes_on_the_results": {"notes": ["The free electrons' plasma energy is 4.36 eV (4.7 across c and 3.5 along c). The plasmon is given for light polarised across c, where the crystal conducts best. That polarisation's ε₁ first rises through zero at 2.91 eV, but with an ε₂ of 6.8 that is too damped to count as a plasmon. The lowest zero that is sharp, or has little loss, is the plasmon at 9.34 eV.", "Up to 8 eV, the mean ε₂ of the transitions between bands has a local peak of 10 at 4.0 eV. For light polarised across c, the ε₂ of the transitions between bands is already over 1 at 0.3 eV, the lowest energy that is looked at, so no onset is given. A clear window, in which it stays under 1 just above the plasmon, is looked for only where the plasmon lies under 5 eV.", "At 633 nm, by axis, ε is −4.1 + 13i across c and −12 + 17i along c. Depending on the polarisation, it reflects 54% across c and 68% along c, a contrast of 14 points.", "Between 0.5 and 5 eV, a small sphere of it in water absorbs with its most prominent peak at 3.12 eV, where its cross-section for each volume is 35 μm² per μm³ and ε is −1.9 + 7.4i for the polarisation that absorbs most. By 5 eV that cross-section has risen further, to 69. The sphere's plasmon needs ε₁ near −3.5 and a small ε₂.", "From 0.85 eV to 1.47 eV, ε₁ is negative for one polarisation and positive for another, and that is the widest of several such stretches. But to count as hyperbolic it has to be larger in size than ε₂ in both, and no such range is 0.05 eV wide. Within that stretch it comes nearest at 1.20 eV, where ε is −7.1 + 20i across c and 9.7 + 30i along c."]}, "run_times": {"this_property": ["r²SCAN single point with independent-particle optics (4 atoms, 648 k-points, 324-point k-mesh for the optics, 77 bands, k·p interpolation between the k-points): 21 s on 4 vCPUs (AMD EPYC)."]}}